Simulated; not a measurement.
{"material": "Eu on AlN(0001)", "family": "contacts to nitride semiconductors", "design": {"semiconductor": "AlN", "face": "(0001)", "contact": "Eu"}, "name": "Eu on AlN(0001)", "semiconductor": "AlN", "semiconductor_face": "(0001)", "contact": "Eu", "contact_structure": "bcc", "contact_space_group": "Im-3m", "spin": "collinear, started from parallel moments", "terminating_element": null, "segregated_element": null, "method": "Periodic cells of alternating semiconductor and contact, each with two interfaces and its own orientation of the contact, which takes the strain. The learned potential PET-MAD chose each cell's endings and arrangement. Our DFT code then relaxed all but the semiconductor's middle in r²SCAN (PAW, 480 eV). That build's own runs of the bulk crystals set its energies and levels against tables of the crystals' lattices, energies of formation and HSE06 band edges. Those tables and the comparison with measurements were made beforehand, with older builds of our DFT code. A barrier joins r²SCAN's Fermi level to the bulk's HSE06 band edges through the electrostatic potential in that middle, with spin–orbit coupling in the valence edge. It is the named face's, and the interface energy is the mean of that face's and the opposite one's. The interface energy is against the bulk semiconductor and the strained contact, whose strain energy is r²SCAN's, at the chemical potentials given, which are in the middle of any range that is left free, and against the pure element for any added atoms. What any stress in that crystal adds to their difference is taken out. The comparison with measurements doesn't test that strain energy. The interface energy with no reservoir has each cell at the potentials that favour it least, of those that the two crystals allow. A relaxation has settled once its forces are under 0.12 eV/Å and the next step promises under 0.03 eV, or once they are under 0.35 eV/Å and two steps have gained under 0.03 eV.", "check_against_measurements": {"summary": "This method failed its comparison with measurements on such contacts. Against published electron barriers of 13 contacts on GaN and AlN, it was 1.16 eV off (root mean square), though studies of n-type and p-type layers differ by more than that among themselves. Within one study, the difference between two contacts was 1.00 eV off, which is worse than the 0.42 eV of predicting none. AlGaN₂, BN, most compounds and interface energies are unchecked. That comparison came before the search was made to favour stoichiometric faces, and a rerun of most of its cases was still worse than predicting none. The calculated gaps of GaN and AlN are 3.15 and 5.61 eV, against a measured 3.43 (Liu et al., MRS Proceedings) and 6.02 (Physical Review B 82, 075208, 2010). So these values are this method's, and aren't known to be a real contact's.", "properties": {}}, "notes": ["on this polar face the barrier is rough, as the potential's slope in the semiconductor's middle is followed in a straight line to the face", "every interface is clean and at 0 K; the search lets the outer 3 to 4 Å of each crystal mix, which for a reactive metal can take up most or all of the contact, as that may be only 11 Å thick", "the search is short and can miss the lowest arrangement, and the barriers have no image lowering or band bending", "the k-mesh is shifted to leave out the zone's centre, so states at a band's very edge aren't sampled; a negative barrier means that the Fermi level lies in the band, and its size is rough", "VASP supplied the band edges' small steps from the k-mesh to the true extrema, and the spin–orbit shift", "the learned potential was given Sr in place of Eu", "in choosing the cells, any more or less N than a stoichiometric face has was priced at whichever end of the semiconductor's range of chemical potentials favours it least", "the search could add or remove outer atoms, so the element that meets the contact needn't be the one that usually ends this face"], "caution": "Some of these results are doubtful; see the notes after them.", "electron_barrier_eV": 1.44, "hole_barrier_eV": 4.16, "hse06_band_gap_eV": 5.61, "interface_energy_J_per_m2": 1.18, "interface_energy_with_no_reservoir_J_per_m2": 1.18, "values_are": "means over the cells", "cells_without_a_result": 0, "barrier_standard_error_eV": 0.19, "barrier_standard_error_is": "from the 0.27 eV by which such a contact's cells usually scatter", "chemical_potentials_against_the_elements_eV": {"Al": -1.63, "N": -1.63, "Eu": 0.0}, "cells": [{"contact_face": "(110)", "contact_strains_percent": [-1.2, -3.2], "area_angstrom2": 66.8, "formula": "Al72Eu25N72", "electron_barrier_eV": 1.45, "hole_barrier_eV": 4.15, "interface_energy_J_per_m2": 1.15, "rough_electron_barrier_at_the_opposite_face_eV": 2.81, "k_mesh": [4, 4, 1], "largest_force_eV_per_angstrom": 0.152, "relaxation_settled": true, "thickest_mixed_layer_angstrom": 0.0, "contact_atoms": 25, "contact_atoms_over_3.6_angstrom_from_the_semiconductors": 15, "structure_from_the_learned_potential": {"lattice_angstrom": [[-6.212, 0.0, 0.0], [3.106, -10.759, 0.0], [-3.124, 0.217, 39.629]], "species": ["Eu", "Eu", "Eu", "Eu", "Eu", "N", "N", "N", "N", "N", "N", "N", "N", "Al", "Al", "Al", "Al", "Al", "Al", "Al", "Al", "N", "N", "N", "N", "N", "N", "N", "N", "Al", "Al", "Al", "Al", "Al", "Al", "Al", "Al", "N", "N", "N", "N", "N", "N", "N", "N", "Al", "Al", "Al", "Al", "Al", "Al", "Al", "Al", "N", "N", "N", "N", "N", "N", "N", "N", "Al", "Al", "Al", "Al", "Al", "Al", "Al", "Al", "N", "N", "N", "N", "N", "N", "N", "N", "Al", "Al", "Al", "Al", "Al", "Al", "Al", "Al", "N", "N", "N", "N", "N", "N", "N", "N", "Al", "Al", "Al", "Al", "Al", "Al", "Al", "Al", "N", "N", "N", "N", "N", "N", "N", "N", "Al", "Al", "Al", "Al", "Al", "Al", "Al", "Al", "N", "N", "N", "N", "N", "N", "N", "N", "Al", "Al", "Al", "Al", "Al", "Al", "Al", "Al", "Al", "Al", "N", "N", "N", "N", "N", "N", "N", "N", "Al", "Al", "Al", "Al", "Al", "Al", "Eu", "Eu", "Eu", "Eu", "Eu", "Eu", "Eu", "Eu", "Eu", "Eu", "Eu", "Eu", "Eu", "Eu", "Eu", "Eu", "Eu", "Eu", "Eu", "Eu"], "cartesian_positions_angstrom": [[-3.108, -5.48, -12.603], [-0.002, -3.212, -12.382], [-3.108, -9.56, -12.369], [-3.106, -1.474, -12.182], [-0.0, -7.326, -12.145], [-0.001, -5.386, -10.388], [-1.543, -2.685, -10.365], [-4.671, -2.685, -10.367], [-1.556, -8.079, -10.343], [1.554, -8.08, -10.343], [-3.107, -0.045, -10.256], [-3.107, -10.721, -10.23], [-3.107, -5.378, -10.218], [-3.107, -3.583, -9.695], [-0.001, -9.028, -9.679], [-1.561, -6.273, -9.672], [1.56, -6.274, -9.672], [-4.696, -0.89, -9.651], [-1.518, -0.89, -9.65], [-0.0, -3.615, -9.623], [-3.107, -8.924, -9.591], [-0.0, -8.97, -7.774], [-3.106, -3.574, -7.782], [-1.541, -6.28, -7.773], [1.541, -6.28, -7.773], [-4.666, -0.906, -7.754], [-1.546, -0.906, -7.753], [0.0, -3.595, -7.757], [-3.106, -8.95, -7.724], [-3.106, -5.377, -7.203], [-3.106, -0.008, -7.182], [-0.0, -0.002, -7.166], [-1.559, -2.691, -7.166], [-4.653, -2.691, -7.166], [1.54, -8.065, -7.161], [-1.541, -8.065, -7.161], [-0.0, -5.389, -7.161], [-1.549, -8.068, -5.269], [-3.106, -5.381, -5.291], [-4.659, -2.694, -5.272], [1.549, -8.068, -5.269], [-0.0, -5.38, -5.27], [-1.553, -2.694, -5.272], [-3.106, -0.001, -5.278], [-0.0, -0.001, -5.27], [-3.106, -8.966, -4.682], [1.555, -6.275, -4.681], [-0.0, -3.587, -4.678], [-0.0, -8.969, -4.677], [-1.556, -6.275, -4.681], [-3.106, -3.591, -4.682], [-4.658, -0.897, -4.682], [-1.554, -0.897, -4.682], [-3.106, -8.966, -2.781], [1.553, -6.276, -2.781], [0.0, -3.586, -2.781], [0.0, -8.966, -2.781], [-1.553, -6.276, -2.781], [-3.106, -3.586, -2.781], [-4.659, -0.897, -2.781], [-1.553, -0.897, -2.781], [-1.553, -8.069, -2.193], [-3.106, -5.38, -2.193], [-4.659, -2.69, -2.193], [1.553, -8.069, -2.193], [0.0, -5.38, -2.193], [-1.553, -2.69, -2.193], [-3.106, 0.0, -2.193], [0.0, 0.0, -2.193], [-1.553, -8.069, -0.294], [-3.106, -5.38, -0.294], [-4.659, -2.69, -0.294], [1.553, -8.069, -0.294], [0.0, -5.38, -0.294], [-1.553, -2.69, -0.294], [-3.106, 0.0, -0.294], [0.0, 0.0, -0.294], [-3.106, -8.966, 0.294], [1.553, -6.276, 0.294], [0.0, -3.586, 0.294], [0.0, -8.966, 0.294], [-1.553, -6.276, 0.294], [-3.106, -3.586, 0.294], [-4.659, -0.897, 0.294], [-1.553, -0.897, 0.294], [-3.106, -8.966, 2.193], [1.553, -6.276, 2.193], [0.0, -3.586, 2.193], [0.0, -8.966, 2.193], [-1.553, -6.276, 2.193], [-3.106, -3.586, 2.193], [-4.659, -0.897, 2.193], [-1.553, -0.897, 2.193], [-1.553, -8.069, 2.781], [-3.106, -5.38, 2.781], [-4.659, -2.69, 2.781], [1.553, -8.069, 2.781], [0.0, -5.38, 2.781], [-1.553, -2.69, 2.781], [-3.106, 0.0, 2.781], [0.0, 0.0, 2.781], [-1.544, -8.073, 4.711], [-3.106, -5.37, 4.715], [-4.652, -2.696, 4.712], [1.545, -8.073, 4.711], [0.0, -5.38, 4.675], [-1.56, -2.696, 4.712], [-3.106, 0.011, 4.714], [0.0, -0.001, 4.672], [-3.106, -8.976, 5.236], [1.541, -6.269, 5.244], [-0.0, -3.602, 5.246], [0.0, -8.963, 5.281], [-1.541, -6.269, 5.244], [-3.106, -3.585, 5.282], [-4.67, -0.892, 5.238], [-1.542, -0.891, 5.238], [-1.527, -0.889, 7.138], [-3.105, -8.975, 7.136], [-4.683, -0.889, 7.138], [1.534, -6.266, 7.147], [-1.533, -6.266, 7.148], [0.0, -3.611, 7.152], [-3.106, -3.582, 7.331], [0.0, -8.965, 7.33], [-3.105, -0.099, 7.695], [-3.105, -5.47, 7.703], [-1.471, -2.645, 7.706], [-4.741, -2.645, 7.707], [1.631, -8.024, 7.707], [-1.63, -8.024, 7.708], [-3.106, -10.744, 7.775], [0.0, -5.38, 7.812], [0.0, -8.951, 9.468], [-3.107, -3.614, 9.487], [-3.104, -0.008, 9.606], [-3.105, -5.432, 9.624], [-1.546, -2.678, 9.632], [-4.667, -2.676, 9.633], [1.586, -8.064, 9.638], [-1.586, -8.064, 9.639], [-0.001, -0.026, 9.656], [0.0, -5.367, 9.719], [-4.644, -0.884, 10.36], [-1.568, -0.886, 10.364], [-0.002, -3.546, 10.368], [-3.107, -9.022, 10.378], [1.556, -6.284, 10.397], [-1.556, -6.284, 10.398], [-0.001, -9.444, 12.615], [-3.114, -3.006, 12.672], [-0.006, -5.185, 13.328], [-0.002, -0.831, 13.347], [-3.109, -7.326, 13.45], [-3.1, -5.134, 16.758], [0.005, -7.37, 16.686], [-3.1, -9.486, 16.88], [-3.1, -0.865, 16.437], [0.007, -3.012, 16.813], [-3.116, -7.343, 20.296], [-0.01, -9.521, 20.097], [-0.01, -0.861, 20.316], [-3.116, -3.012, 20.156], [-0.01, -5.183, 20.179], [-3.12, -9.488, 23.877], [-3.119, -0.88, 23.605], [-0.014, -3.022, 23.646], [-3.12, -5.183, 23.697], [-0.013, -7.37, 23.514]]}, "structure_relaxed_in_r2scan": {"lattice_angstrom": [[-6.212, 0.0, 0.0], [3.106, -10.759, 0.0], [-3.109, 0.276, 38.451]], "species": ["Eu", "Eu", "Eu", "Eu", "Eu", "N", "N", "N", "N", "N", "N", "N", "N", "Al", "Al", "Al", "Al", "Al", "Al", "Al", "Al", "N", "N", "N", "N", "N", "N", "N", "N", "Al", "Al", "Al", "Al", "Al", "Al", "Al", "Al", "N", "N", "N", "N", "N", "N", "N", "N", "Al", "Al", "Al", "Al", "Al", "Al", "Al", "Al", "N", "N", "N", "N", "N", "N", "N", "N", "Al", "Al", "Al", "Al", "Al", "Al", "Al", "Al", "N", "N", "N", "N", "N", "N", "N", "N", "Al", "Al", "Al", "Al", "Al", "Al", "Al", "Al", "N", "N", "N", "N", "N", "N", "N", "N", "Al", "Al", "Al", "Al", "Al", "Al", "Al", "Al", "N", "N", "N", "N", "N", "N", "N", "N", "Al", "Al", "Al", "Al", "Al", "Al", "Al", "Al", "N", "N", "N", "N", "N", "N", "N", "N", "Al", "Al", "Al", "Al", "Al", "Al", "Al", "Al", "Al", "Al", "N", "N", "N", "N", "N", "N", "N", "N", "Al", "Al", "Al", "Al", "Al", "Al", "Eu", "Eu", "Eu", "Eu", "Eu", "Eu", "Eu", "Eu", "Eu", "Eu", "Eu", "Eu", "Eu", "Eu", "Eu", "Eu", "Eu", "Eu", "Eu", "Eu"], "cartesian_positions_angstrom": [[-3.135, -5.647, -12.583], [-0.006, -3.39, -12.388], [-3.113, -9.647, -12.377], [-3.111, -1.545, -12.138], [-0.01, -7.307, -12.114], [0.0, -5.377, -10.345], [-1.537, -2.682, -10.341], [-4.675, -2.682, -10.341], [-1.548, -8.067, -10.323], [1.548, -8.068, -10.326], [-3.106, -0.057, -10.249], [-3.106, -10.699, -10.205], [-3.106, -5.382, -10.225], [-3.106, -3.589, -9.705], [0.0, -9.036, -9.686], [-1.559, -6.264, -9.665], [1.558, -6.265, -9.664], [-4.702, -0.885, -9.653], [-1.51, -0.886, -9.654], [0.0, -3.599, -9.615], [-3.106, -8.908, -9.602], [0.0, -8.971, -7.77], [-3.106, -3.577, -7.778], [-1.544, -6.276, -7.76], [1.544, -6.277, -7.76], [-4.665, -0.903, -7.746], [-1.547, -0.903, -7.747], [0.0, -3.59, -7.744], [-3.106, -8.943, -7.724], [-3.106, -5.374, -7.195], [-3.106, -0.007, -7.184], [-0.0, 0.004, -7.173], [-1.56, -2.688, -7.169], [-4.651, -2.688, -7.169], [1.541, -8.064, -7.165], [-1.541, -8.063, -7.166], [-0.0, -5.384, -7.162], [-1.549, -8.066, -5.265], [-3.106, -5.378, -5.281], [-4.658, -2.69, -5.267], [1.549, -8.066, -5.264], [-0.0, -5.377, -5.265], [-1.554, -2.69, -5.267], [-3.106, 0.002, -5.273], [-0.0, 0.003, -5.268], [-3.106, -8.964, -4.686], [1.554, -6.274, -4.684], [-0.0, -3.585, -4.683], [-0.0, -8.967, -4.681], [-1.554, -6.274, -4.685], [-3.106, -3.588, -4.684], [-4.658, -0.895, -4.687], [-1.553, -0.895, -4.687], [-3.106, -8.966, -2.781], [1.553, -6.276, -2.781], [0.0, -3.586, -2.781], [0.0, -8.966, -2.781], [-1.553, -6.276, -2.781], [-3.106, -3.586, -2.781], [-4.659, -0.897, -2.781], [-1.553, -0.897, -2.781], [-1.553, -8.069, -2.193], [-3.106, -5.38, -2.193], [-4.659, -2.69, -2.193], [1.553, -8.069, -2.193], [0.0, -5.38, -2.193], [-1.553, -2.69, -2.193], [-3.106, 0.0, -2.193], [0.0, 0.0, -2.193], [-1.553, -8.069, -0.294], [-3.106, -5.38, -0.294], [-4.659, -2.69, -0.294], [1.553, -8.069, -0.294], [0.0, -5.38, -0.294], [-1.553, -2.69, -0.294], [-3.106, 0.0, -0.294], [0.0, 0.0, -0.294], [-3.106, -8.966, 0.294], [1.553, -6.276, 0.294], [0.0, -3.586, 0.294], [0.0, -8.966, 0.294], [-1.553, -6.276, 0.294], [-3.106, -3.586, 0.294], [-4.659, -0.897, 0.294], [-1.553, -0.897, 0.294], [-3.106, -8.966, 2.193], [1.553, -6.276, 2.193], [0.0, -3.586, 2.193], [0.0, -8.966, 2.193], [-1.553, -6.276, 2.193], [-3.106, -3.586, 2.193], [-4.659, -0.897, 2.193], [-1.553, -0.897, 2.193], [-1.553, -8.069, 2.781], [-3.106, -5.38, 2.781], [-4.659, -2.69, 2.781], [1.553, -8.069, 2.781], [0.0, -5.38, 2.781], [-1.553, -2.69, 2.781], [-3.106, 0.0, 2.781], [0.0, 0.0, 2.781], [-1.546, -8.072, 4.698], [-3.106, -5.372, 4.698], [-4.654, -2.693, 4.697], [1.545, -8.072, 4.698], [-0.0, -5.378, 4.671], [-1.558, -2.693, 4.697], [-3.106, 0.011, 4.702], [-0.0, -0.0, 4.672], [-3.106, -8.973, 5.256], [1.544, -6.271, 5.26], [-0.0, -3.596, 5.264], [-0.0, -8.963, 5.305], [-1.544, -6.271, 5.26], [-3.106, -3.585, 5.298], [-4.666, -0.894, 5.26], [-1.546, -0.894, 5.26], [-1.537, -0.893, 7.152], [-3.106, -8.973, 7.147], [-4.676, -0.893, 7.152], [1.537, -6.27, 7.15], [-1.538, -6.27, 7.15], [-0.001, -3.602, 7.16], [-3.106, -3.583, 7.273], [-0.0, -8.964, 7.298], [-3.106, -0.075, 7.745], [-3.106, -5.446, 7.734], [-1.495, -2.66, 7.75], [-4.718, -2.66, 7.749], [1.619, -8.03, 7.751], [-1.62, -8.029, 7.751], [-3.106, -10.75, 7.804], [-0.0, -5.379, 7.833], [-0.0, -8.935, 9.632], [-3.107, -3.626, 9.685], [-3.107, -0.003, 9.651], [-3.107, -5.438, 9.624], [-1.545, -2.677, 9.659], [-4.668, -2.677, 9.657], [1.594, -8.055, 9.66], [-1.595, -8.054, 9.661], [-0.001, -0.023, 9.682], [-0.0, -5.364, 9.728], [-4.653, -0.889, 10.405], [-1.56, -0.888, 10.406], [-0.0, -3.554, 10.435], [-3.106, -9.019, 10.438], [1.555, -6.268, 10.446], [-1.556, -6.268, 10.446], [-0.002, -9.571, 12.779], [-3.101, -2.942, 12.884], [0.001, -5.183, 13.445], [0.0, -0.787, 13.429], [-3.108, -7.321, 13.519], [-3.094, -5.207, 16.599], [0.016, -7.504, 16.255], [-3.103, -9.543, 16.81], [-3.092, -0.892, 16.189], [0.022, -2.926, 16.667], [-3.149, -7.427, 19.968], [-0.045, -9.51, 19.407], [-0.037, -0.747, 20.078], [-3.138, -3.003, 19.649], [-0.036, -5.291, 19.637], [-3.059, -9.45, 23.283], [-3.058, -0.853, 22.904], [0.058, -3.041, 22.876], [-3.025, -5.216, 22.989], [0.048, -7.523, 22.66]]}}, {"contact_face": "(211)", "contact_strains_percent": [-1.2, -6.9], "area_angstrom2": 66.8, "formula": "Al72Eu21N72", "electron_barrier_eV": 1.43, "hole_barrier_eV": 4.17, "interface_energy_J_per_m2": 1.2, "rough_electron_barrier_at_the_opposite_face_eV": 2.89, "k_mesh": [4, 4, 1], "largest_force_eV_per_angstrom": 0.11, "relaxation_settled": true, "thickest_mixed_layer_angstrom": 2.6, "contact_atoms": 21, "contact_atoms_over_3.6_angstrom_from_the_semiconductors": 9, "structure_from_the_learned_potential": {"lattice_angstrom": [[6.212, 0.0, 0.0], [-0.0, 10.759, 0.0], [1.281, 3.645, 38.564]], "species": ["Eu", "Eu", "Eu", "Eu", "Eu", "Eu", "N", "N", "N", "N", "N", "N", "N", "N", "Al", "Al", "Al", "Al", "Al", "Al", "Al", "Al", "N", "N", "N", "N", "N", "N", "N", "N", "Al", "Al", "Al", "Al", "Al", "Al", "Al", "Al", "N", "N", "N", "N", "N", "N", "N", "N", "Al", "Al", "Al", "Al", "Al", "Al", "Al", "Al", "N", "N", "N", "N", "N", "N", "N", "N", "Al", "Al", "Al", "Al", "Al", "Al", "Al", "Al", "N", "N", "N", "N", "N", "N", "N", "N", "Al", "Al", "Al", "Al", "Al", "Al", "Al", "Al", "N", "N", "N", "N", "N", "N", "N", "N", "Al", "Al", "Al", "Al", "Al", "Al", "Al", "Al", "N", "N", "N", "N", "N", "N", "N", "N", "Al", "Al", "Al", "Al", "Al", "Al", "Al", "Al", "N", "N", "N", "N", "N", "N", "N", "N", "Al", "Al", "Al", "Al", "Al", "Al", "Al", "Al", "Al", "Al", "N", "N", "N", "N", "N", "N", "N", "N", "Al", "Al", "Al", "Al", "Al", "Eu", "Eu", "Eu", "Al", "Eu", "Eu", "Eu", "Eu", "Eu", "Eu", "Eu", "Eu", "Eu", "Eu", "Eu", "Eu"], "cartesian_positions_angstrom": [[1.561, 6.152, -15.642], [1.554, 9.28, -12.369], [4.663, 6.813, -12.294], [4.661, 0.436, -12.2], [3.055, 3.639, -12.178], [0.053, 3.648, -12.177], [4.658, 2.677, -10.443], [1.552, 2.744, -10.365], [3.132, 5.374, -10.36], [6.184, 5.375, -10.357], [0.0, 10.727, -10.326], [3.102, 10.728, -10.327], [1.552, 8.1, -10.236], [4.658, 8.041, -10.251], [3.077, 1.76, -9.697], [0.029, 1.76, -9.698], [1.553, 4.556, -9.652], [3.076, 7.178, -9.663], [0.028, 7.179, -9.661], [4.659, 4.51, -9.639], [4.658, 9.795, -9.629], [1.551, 9.879, -9.579], [6.212, 1.796, -7.809], [3.106, 1.796, -7.808], [1.553, 4.494, -7.778], [4.659, 4.472, -7.774], [3.101, 7.161, -7.76], [0.004, 7.162, -7.76], [4.659, 9.862, -7.748], [1.552, 9.877, -7.718], [1.553, 2.695, -7.189], [4.659, 2.682, -7.181], [4.658, 8.057, -7.172], [3.107, 5.381, -7.161], [-0.002, 5.381, -7.161], [1.553, 8.063, -7.164], [6.204, 0.008, -7.156], [3.113, 0.008, -7.156], [-0.002, 0.007, -5.271], [3.108, 0.006, -5.271], [1.553, 2.688, -5.294], [6.211, 5.374, -5.275], [4.659, 2.687, -5.288], [3.106, 5.374, -5.274], [1.553, 8.067, -5.271], [4.659, 8.068, -5.276], [4.658, 9.861, -4.676], [1.552, 9.863, -4.679], [6.212, 1.795, -4.676], [4.659, 4.48, -4.676], [3.105, 1.795, -4.676], [1.553, 4.48, -4.677], [6.211, 7.172, -4.676], [3.106, 7.172, -4.676], [4.659, 9.863, -2.781], [1.553, 9.863, -2.781], [6.212, 1.793, -2.781], [4.659, 4.483, -2.781], [3.106, 1.793, -2.781], [1.553, 4.483, -2.781], [6.212, 7.173, -2.781], [3.106, 7.173, -2.781], [0.0, 0.0, -2.193], [3.106, 0.0, -2.193], [1.553, 2.69, -2.193], [6.212, 5.38, -2.193], [4.659, 2.69, -2.193], [3.106, 5.38, -2.193], [1.553, 8.069, -2.193], [4.659, 8.069, -2.193], [0.0, 0.0, -0.294], [3.106, 0.0, -0.294], [1.553, 2.69, -0.294], [6.212, 5.38, -0.294], [4.659, 2.69, -0.294], [3.106, 5.38, -0.294], [1.553, 8.069, -0.294], [4.659, 8.069, -0.294], [4.659, 9.863, 0.294], [1.553, 9.863, 0.294], [6.212, 1.793, 0.294], [4.659, 4.483, 0.294], [3.106, 1.793, 0.294], [1.553, 4.483, 0.294], [6.212, 7.173, 0.294], [3.106, 7.173, 0.294], [4.659, 9.863, 2.193], [1.553, 9.863, 2.193], [6.212, 1.793, 2.193], [4.659, 4.483, 2.193], [3.106, 1.793, 2.193], [1.553, 4.483, 2.193], [6.212, 7.173, 2.193], [3.106, 7.173, 2.193], [0.0, 0.0, 2.781], [3.106, 0.0, 2.781], [1.553, 2.69, 2.781], [6.212, 5.38, 2.781], [4.659, 2.69, 2.781], [3.106, 5.38, 2.781], [1.553, 8.069, 2.781], [4.659, 8.069, 2.781], [-0.002, 0.013, 4.715], [3.104, 0.002, 4.664], [1.548, 2.687, 4.706], [6.215, 5.382, 4.727], [4.668, 2.689, 4.723], [3.111, 5.373, 4.68], [1.544, 8.062, 4.71], [4.669, 8.06, 4.706], [4.642, 9.867, 5.224], [1.564, 9.87, 5.224], [6.22, 1.802, 5.283], [4.651, 4.49, 5.264], [3.102, 1.78, 5.239], [1.57, 4.481, 5.259], [6.212, 7.168, 5.282], [3.108, 7.157, 5.23], [4.618, 9.868, 7.119], [1.574, 9.878, 7.121], [3.106, 1.765, 7.14], [3.107, 7.16, 7.125], [4.64, 4.486, 7.195], [1.598, 4.476, 7.162], [6.213, 7.172, 7.328], [6.217, 1.803, 7.324], [1.639, 8.121, 7.668], [6.197, 10.661, 7.648], [4.569, 8.119, 7.696], [4.579, 2.703, 7.678], [0.037, 5.265, 7.743], [3.098, 0.006, 7.783], [1.663, 2.73, 7.786], [3.088, 5.418, 7.826], [0.005, 7.176, 9.418], [6.224, 1.76, 9.46], [6.169, 10.71, 9.55], [1.574, 8.085, 9.592], [6.188, 5.401, 9.66], [1.605, 2.538, 9.663], [3.096, 10.692, 9.69], [4.66, 8.108, 9.633], [4.636, 2.672, 9.664], [3.189, 5.492, 9.692], [4.663, 4.508, 9.99], [3.11, 7.237, 10.348], [3.088, 1.692, 10.408], [1.476, 9.853, 10.266], [4.678, 9.862, 10.346], [1.625, 4.458, 11.25], [5.862, 7.442, 12.48], [5.892, 1.522, 12.66], [5.946, 4.593, 14.477], [2.899, 9.988, 13.171], [2.829, 6.476, 15.013], [2.848, 2.738, 14.994], [5.97, 9.586, 15.699], [5.957, 2.403, 17.361], [5.928, 6.149, 17.567], [2.854, -0.542, 17.668], [2.856, 2.867, 20.056], [2.829, 6.922, 19.832], [5.957, 2.112, 22.72], [5.943, 6.299, 22.412], [5.95, 9.844, 20.072]]}, "structure_relaxed_in_r2scan": {"lattice_angstrom": [[6.212, 0.0, 0.0], [0.0, 10.759, 0.0], [1.002, 4.325, 35.488]], "species": ["Eu", "Eu", "Eu", "Eu", "Eu", "Eu", "N", "N", "N", "N", "N", "N", "N", "N", "Al", "Al", "Al", "Al", "Al", "Al", "Al", "Al", "N", "N", "N", "N", "N", "N", "N", "N", "Al", "Al", "Al", "Al", "Al", "Al", "Al", "Al", "N", "N", "N", "N", "N", "N", "N", "N", "Al", "Al", "Al", "Al", "Al", "Al", "Al", "Al", "N", "N", "N", "N", "N", "N", "N", "N", "Al", "Al", "Al", "Al", "Al", "Al", "Al", "Al", "N", "N", "N", "N", "N", "N", "N", "N", "Al", "Al", "Al", "Al", "Al", "Al", "Al", "Al", "N", "N", "N", "N", "N", "N", "N", "N", "Al", "Al", "Al", "Al", "Al", "Al", "Al", "Al", "N", "N", "N", "N", "N", "N", "N", "N", "Al", "Al", "Al", "Al", "Al", "Al", "Al", "Al", "N", "N", "N", "N", "N", "N", "N", "N", "Al", "Al", "Al", "Al", "Al", "Al", "Al", "Al", "Al", "Al", "N", "N", "N", "N", "N", "N", "N", "N", "Al", "Al", "Al", "Al", "Al", "Eu", "Eu", "Eu", "Al", "Eu", "Eu", "Eu", "Eu", "Eu", "Eu", "Eu", "Eu", "Eu", "Eu", "Eu", "Eu"], "cartesian_positions_angstrom": [[1.583, 6.466, -14.877], [1.561, 9.273, -12.435], [4.654, 6.715, -12.19], [4.661, 0.472, -12.116], [3.05, 3.642, -12.258], [0.056, 3.643, -12.26], [4.659, 2.676, -10.39], [1.554, 2.747, -10.337], [3.133, 5.382, -10.319], [6.187, 5.381, -10.317], [-0.009, 10.735, -10.272], [3.112, 10.734, -10.275], [1.553, 8.116, -10.22], [4.659, 8.03, -10.194], [3.077, 1.779, -9.698], [0.03, 1.779, -9.698], [1.554, 4.552, -9.678], [3.065, 7.18, -9.654], [0.042, 7.18, -9.655], [4.66, 4.496, -9.66], [4.658, 9.788, -9.613], [1.551, 9.884, -9.593], [6.212, 1.8, -7.787], [3.105, 1.8, -7.787], [1.553, 4.491, -7.772], [4.659, 4.474, -7.763], [3.099, 7.163, -7.737], [0.007, 7.163, -7.738], [4.658, 9.86, -7.722], [1.553, 9.876, -7.709], [1.553, 2.698, -7.194], [4.659, 2.688, -7.186], [4.659, 8.056, -7.175], [3.106, 5.379, -7.173], [0.0, 5.379, -7.174], [1.553, 8.068, -7.165], [6.207, 0.01, -7.166], [3.11, 0.01, -7.165], [-0.002, 0.009, -5.263], [3.108, 0.009, -5.263], [1.553, 2.691, -5.282], [6.212, 5.375, -5.268], [4.659, 2.689, -5.278], [3.106, 5.375, -5.268], [1.553, 8.071, -5.259], [4.659, 8.068, -5.264], [4.659, 9.863, -4.687], [1.553, 9.866, -4.688], [6.212, 1.796, -4.685], [4.659, 4.481, -4.686], [3.105, 1.797, -4.685], [1.553, 4.482, -4.686], [6.212, 7.172, -4.686], [3.106, 7.172, -4.686], [4.659, 9.863, -2.781], [1.553, 9.863, -2.781], [6.212, 1.793, -2.781], [4.659, 4.483, -2.781], [3.106, 1.793, -2.781], [1.553, 4.483, -2.781], [6.212, 7.173, -2.781], [3.106, 7.173, -2.781], [0.0, 0.0, -2.193], [3.106, 0.0, -2.193], [1.553, 2.69, -2.193], [6.212, 5.38, -2.193], [4.659, 2.69, -2.193], [3.106, 5.38, -2.193], [1.553, 8.069, -2.193], [4.659, 8.069, -2.193], [0.0, 0.0, -0.294], [3.106, 0.0, -0.294], [1.553, 2.69, -0.294], [6.212, 5.38, -0.294], [4.659, 2.69, -0.294], [3.106, 5.38, -0.294], [1.553, 8.069, -0.294], [4.659, 8.069, -0.294], [4.659, 9.863, 0.294], [1.553, 9.863, 0.294], [6.212, 1.793, 0.294], [4.659, 4.483, 0.294], [3.106, 1.793, 0.294], [1.553, 4.483, 0.294], [6.212, 7.173, 0.294], [3.106, 7.173, 0.294], [4.659, 9.863, 2.193], [1.553, 9.863, 2.193], [6.212, 1.793, 2.193], [4.659, 4.483, 2.193], [3.106, 1.793, 2.193], [1.553, 4.483, 2.193], [6.212, 7.173, 2.193], [3.106, 7.173, 2.193], [0.0, 0.0, 2.781], [3.106, 0.0, 2.781], [1.553, 2.69, 2.781], [6.212, 5.38, 2.781], [4.659, 2.69, 2.781], [3.106, 5.38, 2.781], [1.553, 8.069, 2.781], [4.659, 8.069, 2.781], [-0.006, 0.017, 4.693], [3.103, 0.001, 4.663], [1.545, 2.69, 4.691], [6.213, 5.384, 4.705], [4.664, 2.691, 4.688], [3.107, 5.376, 4.667], [1.543, 8.064, 4.698], [4.667, 8.063, 4.691], [4.649, 9.864, 5.241], [1.554, 9.872, 5.238], [6.209, 1.806, 5.302], [4.648, 4.485, 5.27], [3.105, 1.792, 5.248], [1.566, 4.485, 5.275], [6.207, 7.165, 5.304], [3.108, 7.157, 5.25], [4.634, 9.863, 7.125], [1.555, 9.881, 7.122], [3.11, 1.783, 7.128], [3.109, 7.16, 7.134], [4.634, 4.481, 7.159], [1.588, 4.485, 7.165], [6.207, 7.166, 7.292], [6.203, 1.808, 7.273], [1.621, 8.11, 7.684], [6.193, 10.702, 7.707], [4.581, 8.108, 7.742], [4.584, 2.719, 7.754], [0.007, 5.266, 7.764], [3.101, 0.016, 7.76], [1.632, 2.719, 7.783], [3.109, 5.401, 7.869], [0.013, 7.163, 9.53], [6.22, 1.794, 9.658], [6.172, 10.73, 9.61], [1.574, 8.1, 9.575], [6.167, 5.377, 9.631], [1.62, 2.565, 9.639], [3.103, 10.713, 9.627], [4.666, 8.102, 9.658], [4.619, 2.69, 9.687], [3.215, 5.49, 9.726], [4.678, 4.511, 10.323], [3.09, 7.246, 10.411], [3.086, 1.678, 10.444], [1.527, 9.866, 10.23], [4.632, 9.861, 10.388], [1.579, 4.454, 11.112], [5.631, 7.502, 12.561], [5.82, 1.034, 12.812], [5.579, 4.327, 13.671], [2.773, 9.834, 13.246], [2.634, 6.414, 14.466], [2.664, 2.793, 14.328], [5.819, 9.141, 15.542], [5.749, 2.098, 16.44], [5.723, 5.711, 16.701], [2.662, 0.233, 17.017], [2.622, 3.827, 18.52], [2.604, 7.56, 18.407], [5.662, 2.453, 20.311], [5.718, 6.116, 20.176], [5.724, 9.638, 19.074]]}}], "notes_on_the_results": {"notes": ["a thin film of so reactive a metal may not keep the strain whose energy is taken out of the interface energy, and that strain energy is worth about 0.03 J/m², or 3% of the interface energy", "in cell 1 the relaxation counts as settled only because its last two steps gained under 0.03 eV, so its energy could fall further", "in 1 of its 2 cells the two crystals have mixed, so the interface isn't abrupt: the barrier there is that of the mixed layer found, and not of the contact's own crystal and face, and the interface energy includes the heat of that reaction, as far as this thin cell and short search let it go", "in cell 2 the thin contact has sheared, changed its structure or lost its order, as most atoms in its middle have left its crystal's sites, and the interface energy includes what that gained", "the learned potential has this contact's own cell up to 8% from r²SCAN's, so its choice of cells is less sure", "the learned potential has no spin; in r²SCAN the moments were started parallel, and some may have turned over; no other start was tried, though another order may lie lower, and the real crystal may be antiferromagnetic or nonmagnetic"]}, "run_times": ["structure search with the learned potential PET-MAD, 2 runs (165 to 169 atoms): 951 to 954 s each on 16 vCPUs (AMD EPYC).", "r²SCAN relaxation in our DFT code, 2 runs (165 to 169 atoms): 1,933 to 2,475 s each on 16 vCPUs (Intel Xeon).", "r²SCAN single point in our DFT code (169 atoms): 8,467 s on 16 vCPUs (AMD EPYC).", "r²SCAN relaxation of a contact's cell in our DFT code (165 atoms): 361 s on 32 vCPUs (Intel Xeon).", "r²SCAN single point of a contact's cell in our DFT code (165 atoms): 212 s on 60 vCPUs (AMD EPYC).", "r²SCAN single point of the bulk semiconductor in our DFT code (4 atoms): 5 s on 16 vCPUs (Intel Xeon).", "r²SCAN single points of the bulk references in our DFT code, 2 runs (1 to 4 atoms): 5 to 6 s each on 8 vCPUs (AMD EPYC, Intel Xeon).", "r²SCAN single points of the bulk references in our DFT code, 2 runs (1 to 2 atoms): 4 to 7 s each on 16 vCPUs (AMD EPYC).", "r²SCAN relaxation of the bulk contact, strained and unstrained, in our DFT code, 2 runs (1 atoms): 59 to 116 s each on 4 vCPUs (Intel Xeon)."]}